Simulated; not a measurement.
{"formula": "C10H10N4O6Zn", "space_group": "P2_1/c", "property": "electric field gradients and quadrupole couplings", "method": {"name": "r²SCAN+rVV10", "program": "dft", "known_error": "In our tests on 74 crystals, 83 quadrupole couplings of various elements lay typically 10% from the measured ones, and within 25% four times in five, though small ones can be far off."}, "notes": ["The gradients are for atoms at rest. Vzz is the tensor's principal value of largest size. A coupling is the size of eQVzz/h, for the isotope's tabulated quadrupole moment Q (Stone, IAEA, INDC(NDS)-0833, 2021). A site's number counts its element's sites in the structure's order.", "Our tests had no ²H, and no ¹⁴N in a molecule. Where water or a CH₃, NH₃ or NH₄ group turns, a measured coupling is an average, and can be far smaller.", "The remaining notes are on the crystal's structure and ground state.", "In a crystal of molecules, the gap in r²SCAN+rVV10 was typically 35 to 45% narrower than by G₀W₀ in our tests."], "caution": "Some of these results are doubtful; see the notes after them.", "structure": {"cell": {"a": 5.167, "b": 11.639, "c": 9.521, "beta": 103.78}, "sites": [["Zn", "2a", 0, 0, 0], ["C", "4e", 0.0032, 0.2332, 0.0974], ["C", "4e", 0.0562, 0.1498, 0.6157], ["C", "4e", 0.1857, 0.6704, 0.3288], ["C", "4e", 0.2259, 0.103, 0.5394], ["C", "4e", 0.3306, 0.1751, 0.4503], ["O", "4e", 0.2141, 0.5632, 0.3548], ["O", "4e", 0.2982, 0.7265, 0.25], ["O", "4e", 0.3294, 0.5391, 0.6829], ["N", "4e", 0.1164, 0.1694, 0.0125], ["N", "4e", 0.279, 0.2129, 0.9383], ["H", "4e", 0.0335, 0.5989, 0.8135], ["H", "4e", 0.2774, 0.0127, 0.5484], ["H", "4e", 0.3544, 0.6217, 0.6984], ["H", "4e", 0.4608, 0.1454, 0.3837], ["H", "4e", 0.4987, 0.508, 0.669]], "relaxed_in": "r²SCAN+rVV10", "starting_structure": "a measured one from the Crystallography Open Database"}, "values": {"sites": {"Zn": {"Vzz_1e21_V_per_m2": -6.13, "asymmetry": 0.41, "isotope": "67Zn", "quadrupole_coupling_size_MHz": 18.1, "highest_NQR_line_MHz": 5.26}, "C1": {"Vzz_1e21_V_per_m2": 2.84, "asymmetry": 0.62}, "C2": {"Vzz_1e21_V_per_m2": 4.19, "asymmetry": 0.16}, "C3": {"Vzz_1e21_V_per_m2": 3.35, "asymmetry": 0.23}, "C4": {"Vzz_1e21_V_per_m2": 3.83, "asymmetry": 0.09}, "C5": {"Vzz_1e21_V_per_m2": 3.63, "asymmetry": 0.63}, "O1": {"Vzz_1e21_V_per_m2": 10.1, "asymmetry": 0.97, "isotope": "17O", "quadrupole_coupling_size_MHz": 6.27, "highest_NQR_line_MHz": 1.67}, "O2": {"Vzz_1e21_V_per_m2": -13.9, "asymmetry": 0.31, "isotope": "17O", "quadrupole_coupling_size_MHz": 8.6, "highest_NQR_line_MHz": 2.53}, "O3": {"Vzz_1e21_V_per_m2": -12.6, "asymmetry": 0.84, "isotope": "17O", "quadrupole_coupling_size_MHz": 7.77, "highest_NQR_line_MHz": 2.11}, "N1": {"Vzz_1e21_V_per_m2": -8.52, "asymmetry": 0.11, "Vzz_axis": "at 72° to its shortest bond (to N)", "isotope": "14N", "quadrupole_coupling_size_MHz": 4.21, "highest_NQR_line_MHz": 3.28}, "N2": {"Vzz_1e21_V_per_m2": -11.4, "asymmetry": 0.01, "Vzz_axis": "at 71° to its shortest bond (to N)", "isotope": "14N", "quadrupole_coupling_size_MHz": 5.65, "highest_NQR_line_MHz": 4.25}, "H1": {"Vzz_1e21_V_per_m2": 2.76, "asymmetry": 0.03, "isotope": "2H", "quadrupole_coupling_size_MHz": 0.191, "highest_NQR_line_MHz": 0.145}, "H2": {"Vzz_1e21_V_per_m2": 2.88, "asymmetry": 0.04, "isotope": "2H", "quadrupole_coupling_size_MHz": 0.199, "highest_NQR_line_MHz": 0.151}, "H3": {"Vzz_1e21_V_per_m2": 3.61, "asymmetry": 0.1, "isotope": "2H", "quadrupole_coupling_size_MHz": 0.25, "highest_NQR_line_MHz": 0.193}, "H4": {"Vzz_1e21_V_per_m2": 2.67, "asymmetry": 0.05, "isotope": "2H", "quadrupole_coupling_size_MHz": 0.184, "highest_NQR_line_MHz": 0.141}, "H5": {"Vzz_1e21_V_per_m2": 3.25, "asymmetry": 0.12, "isotope": "2H", "quadrupole_coupling_size_MHz": 0.224, "highest_NQR_line_MHz": 0.175}}}, "ground_state": {"method": "r²SCAN+rVV10", "program": "dft", "energy_above_hull_meV_per_atom": 236, "magnetic_order": "none"}, "notes_on_the_results": {"notes": ["By Löwdin's projections, N1's p orbital along the axis of Vzz holds 1.56 electrons, and the two across it 1.13 each on average; N2's p orbital along the axis of Vzz holds 1.59 electrons, and the two across it 1.06 each on average. These counts move charge from anions to cations, so they compare only between sites with like neighbours, and to about 0.03 electron. In our tests such counts followed large changes of a gradient, but not always those of about 10%.", "Where the asymmetry is near 1, Vzz's sign and axis say little.", "The remaining notes are on the crystal's structure and ground state.", "Its volume ends 5% smaller than in the measured structure from which it began. The calculation leaves out thermal and zero-point expansion."]}, "run_times": {"this_property": ["r²SCAN+rVV10 single point with electric field gradients (62 atoms, 72 k-points): 34 s on 16 vCPUs (Intel Xeon).", "r²SCAN+rVV10 single point (62 atoms, 72 k-points): 38 s on 16 vCPUs (Intel Xeon).", "Together these used 19 vCPU-minutes."]}}